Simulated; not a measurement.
{"formula": "GeSe2", "space_group": "Ibam", "property": "band gap", "method": {"name": "HSE06, without phonons or spin–orbit coupling, but for the values that name the coupling", "program": "dft", "known_error": "In our tests on 150 semiconductors to which it gave 1 to 4 eV, HSE06 missed the measured gap by 0.3 eV on average, and was up to about 1 eV too narrow in ionic ones."}, "notes": ["Coordinates of k are in the reciprocal axes of the conventional cell."], "caution": "The crystal's structure or ground state is in some doubt; see the notes after the results.", "structure": {"cell": {"a": 6.254, "b": 9.082, "c": 6.135}, "sites": [["Ge", "4a", 0, 0, 0.25], ["Se", "8j", 0.2165, 0.1319, 0]], "relaxed_in": "r²SCAN+rVV10", "starting_structure": "a calculated one from the Alexandria database"}, "values": {"band_gap_eV": 1.79, "gap_type": "indirect", "valence_top_at": "Γ", "conduction_bottom_at": "zone-boundary point k = (0, 1, 0)", "least_direct_gap_eV": 1.96, "least_direct_gap_at": "zone-boundary point k = (0, 1, 0)", "band_gap_with_spin_orbit_eV": 1.75}, "measured": ["Measured on GeSe2 (P21/c): band gap 2.5 eV (crystalline).", "Measured on GeSe2 (amorphous, glass): optical gap 2.24 eV (approximate).", "Measured on GeSe2 (amorphous): optical gap 2.2 eV (optical absorption).", "Measured on GeSe2 (amorphous): optical gap 2.1 eV (298 K)."], "ground_state": {"method": "r²SCAN+rVV10", "program": "dft", "energy_above_hull_meV_per_atom": 40, "band_gap_eV": 1.15, "magnetic_order": "none"}, "notes_on_the_results": {"notes": ["The gap with spin–orbit coupling is HSE06's, less the 0.04 eV that the coupling takes from the gap in r²SCAN on this structure.", "The remaining notes are on the crystal's structure and ground state.", "The crystal lies 40 meV per atom above another structure of this formula, one from the Materials Project in space group I-42d, whose strongest bonds, judged by their lengths, form a three-dimensional network."]}, "run_times": {"this_property": ["HSE06 single point with band energies (6 atoms, 108 k-points, bands at 3 k-points): 21 s on 16 vCPUs (AMD EPYC).", "r²SCAN single point, 2 runs (6 atoms): 3 s (48 k-points) and 7 s (6×6×6 k-mesh) on 4 vCPUs (AMD EPYC).", "r²SCAN single point with band energies, 2 runs (6 atoms, 48 k-points): 5 s (bands at 15 k-points) and 8 s (bands at 77 k-points) on 4 vCPUs (AMD EPYC).", "r²SCAN+SOC single point with band energies (6 atoms, 48 k-points, with a search for the band edges over many further k-points): 6 s on 16 vCPUs (AMD EPYC).", "Together these used 8.7 vCPU-minutes.", "Of these, the runs added for a study of the band edges with spin–orbit coupling (methods run: r²SCAN, r²SCAN+SOC) used 3.1 vCPU-minutes.", "A calculation may also rest on runs that weren't added for it."]}}